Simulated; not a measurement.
{"property": "how strain changes a hop's barrier", "host": "wurtzite AlN", "formula": "AlN", "defect": "an interstitial Hf", "symbol": "Hf_i", "method": "Plane-wave PAW DFT, in a supercell of 160 sites with one k-point away from Γ, Gaussian smearing of 0.01 eV and no symmetry, at 0 K and without vibrations, dispersion or spin–orbit coupling. The starts are the lowest form and the highest saddle of the lowest path for long-range travel that a search with elastic bands had found in r²SCAN, without strain and with an older build. r²SCAN relaxed the atoms to 0.005 eV/Å without strain, and to 0.01 at each strain of the series. The saddle, to twice those forces, came from a minimum-mode search that tested its curvature and order once but not its ends, and was mostly followed by relaxations across that mode and our own Newton steps along it. HSE06 and PBEsol each moved the atoms again, without strain. Each method has its own lattice and elastic constants, and its cutoff's middle is 570 eV in r²SCAN, 510 eV in HSE06 and 510 eV in PBEsol. Each relaxed cell was searched for lower electronic states. A strained one starts from the unstrained structure and magnetic order, so another form may come lower under strain. Dipoles come from the stress less the perfect supercell's, averaged over the defect's own symmetry. Charged formation energies have Kumagai and Oba's correction, with r²SCAN's static permittivity and its slope in the strain. Their dipoles take the band edge's own slope, in place of the program's estimated offset. A barrier is a plain difference of energies.", "known_error": "This kind missed its check against measurements. The main methods missed five measured migration volumes, all small, by 93% of their mean size on average. Only one was in a host with a gap, germanium, where r²SCAN has the right sign but over twice the size. No saddle's anisotropy was checked. A migration volume can depend on the supercell's size, mostly in oxides and Ge. In r²SCAN a larger supercell changed 13 of 77 migration volumes by over 10% and 0.5 Å³, with a median of 19% among those. Ten of them were among the 32 in oxides, and two among the five in Ge.", "definitions": "Strain and stress are positive in tension. The conventional cell's a lies along x and its b in the plane of x and y, and tensors are listed as xx, yy, zz, yz, xz and xy. The elastic dipole is minus the formation energy's slope in the strain, with the atoms' chemical potentials fixed. The relaxation volume is that energy's slope in the pressure, where 1 Å³ is 6.24 meV/GPa. It's the crystal's change of volume at a fixed number of sites. An atom's listed neighbours are only its nearest, and may leave out bonds that are over about a tenth longer. A charged defect's values depend on where its electrons go, and have the Fermi level tied to the valence band's top unless they name the conduction band. Where a strain splits either edge, dipoles and slopes take its mean. The barrier is the saddle's energy over the lowest form's, which needn't lie beside it, and leaves out the defect's formation. The migration dipole is the saddle's less the mean over the lowest form's orientations, and a positive migration volume means that pressure raises the barrier. Under biaxial strain the crystal is a film on the named plane with a free face, and under uniaxial stress a bar along the named direction with free sides, both by linear elasticity. Slopes are for the printed orientation under each equivalent plane or direction. The series takes at each sign the one that lowers the energy most, as if the defect could turn, and does so for the form and the saddle separately, so it gives the easiest copy of this hop, which needn't be enough for long-range travel. The barrier's slopes hold only while a strain splits the lowest form's orientations by less than kT.", "notes": ["In its lowest form the added Hf has taken a site of Al, and the atom between the sites is the Al that it ousted.", "Another path's top lay within 0.15 eV of this saddle, and could come lower under strain.", "This charge needn't be the stable one at a given Fermi level.", "Without strain, one such path runs only within one plane, or any equivalent one, and the search found none as low that spreads further."], "host_crystal": {"space_group": "P6_3mc", "a_b_c_Å": {"r²SCAN": [3.107, 3.107, 4.979], "HSE06": [3.105, 3.105, 4.968], "PBEsol": [3.113, 3.113, 4.982]}, "volume_per_atom_Å3": {"r²SCAN": 10.41, "HSE06": 10.37, "PBEsol": 10.45}, "bulk_modulus_GPa": {"r²SCAN": 210, "HSE06": 212, "PBEsol": 200}, "elastic_constants_in_r²SCAN_GPa": {"C11": 407, "C12": 137, "C13": 105, "C33": 383, "C44": 123, "C66": 135}, "band_gap_eV": {"r²SCAN": 4.91, "HSE06": 5.62, "PBEsol": 4.11}, "gap_under_pressure_meV_per_GPa": {"r²SCAN": 42.1, "HSE06": 43.7, "PBEsol": 41.2}}, "lowest_form": {"charge": 2, "net_spin_μB": 0, "structure_in_r²SCAN": {"point_group_within_0.1_Å": "m", "in_words": "One Hf has 3 N at 2.04 to 2.08 Å, 2 N at 2.46 to 2.52 Å, 1 Al at 2.48 Å and 3 Al at 2.87 to 2.88 Å, and lies 0.51 Å from a site of Al, which in the perfect crystal has 4 neighbours at a mean 1.89 Å. One Al lies between the sites, with 3 N at 1.84 to 1.85 Å, 5 Al at 2.39 to 2.41 Å and 1 Hf at 2.48 Å. The host's other largest moves are N by 0.36 Å and N by 0.36 Å.", "nearest_atoms_Å": ["Hf 0.73 -0.42 -0.92", "Al -0.72 0.42 0.92", "N -2.24 -0.43 1.53", "N -0.75 2.15 1.53", "N 0.76 -0.44 1.60", "N -0.93 -1.57 -1.24", "N 0.89 1.60 -1.23", "N 2.52 -1.46 -1.05", "Al -0.73 -1.57 2.25", "Al 0.98 1.42 2.25", "Al -2.46 1.42 2.24", "Al -2.33 -0.48 -0.64", "Al -0.75 2.26 -0.64", "N 0.81 -0.47 -3.37", "Al 2.46 -1.43 -2.96", "Al 0.84 1.46 -3.09", "Al -0.83 -1.46 -3.10"]}, "Bader_charges_and_volumes_in_r²SCAN": "Hf +1.96 e and 12.1 Å³; Al +1.51 e and 6.5 Å³; the perfect host's Al +2.50 e and 3.7 Å³; the perfect host's N -2.50 e and 17.1 Å³", "elastic_dipole_eV": {"r²SCAN": [22.5, 22.7, 43.9, -0.3, 0.6, 0.1], "HSE06": [22.5, 22.7, 43.0, -0.3, 0.6, 0.1], "PBEsol": [21.1, 21.4, 40.9, -0.4, 0.7, 0.2]}, "relaxation_volume_Å3": {"r²SCAN": 23.4, "HSE06": 22.9, "PBEsol": 22.9}, "relaxation_volume_with_the_Fermi_level_at_the_conduction_band_Å3": {"r²SCAN": 36.9, "HSE06": 36.9, "PBEsol": 36.1}}, "saddle": {"charge": 2, "net_spin_μB": 0, "structure_in_r²SCAN": {"point_group_within_0.1_Å": "1", "in_words": "One Hf lies between the sites, with 3 N at 2.01 to 2.12 Å, 3 Al at 2.40 to 2.59 Å, 2 N at 2.53 to 2.64 Å and 2 Al at 2.75 to 2.81 Å. One N has 4 Al at 1.78 to 1.87 Å, and lies 0.52 Å from a site of N, which in the perfect crystal has 4 neighbours at a mean 1.89 Å. One Al lies between the sites, with 1 N at 1.78 Å, 1 N at 2.12 Å, 1 Al at 2.18 Å, 1 Hf at 2.40 Å and 1 Al at 2.50 Å. A site of Al, which in the perfect crystal has 4 neighbours at a mean 1.89 Å, is empty, with 1 N at 2.03 Å and 3 N at 2.26 to 2.40 Å from its middle. The host's other largest moves are Al by 0.48 Å, N by 0.43 Å, N by 0.38 Å and Al by 0.33 Å.", "nearest_atoms_Å": ["N 1.39 -1.03 -0.71", "Al 0.81 0.41 0.18", "Hf -1.56 0.59 0.50", "Al 0.99 -2.69 0.01", "Al 0.99 -0.91 -2.52", "Al 2.91 -0.14 -0.07", "N -2.34 -0.90 -0.59", "N -0.74 0.04 2.35", "N 2.34 1.69 -0.53", "N -0.75 2.17 -0.67", "Al 0.84 2.90 0.03", "Al -3.94 -0.02 -0.03", "N -2.17 2.65 1.85", "Al -2.32 3.01 -0.07", "N -3.72 0.00 1.90", "Al -0.60 1.90 2.72", "Al -2.27 -0.97 2.72"]}, "Bader_charges_and_volumes_in_r²SCAN": "Hf +1.37 e and 13.8 Å³; N -2.50 e and 16.2 Å³; Al +1.99 e and 5.9 Å³", "elastic_dipole_eV": {"r²SCAN": [27.2, 23.5, 38.8, -2.8, -3.6, -5.4], "HSE06": [26.6, 23.1, 38.3, -2.9, -3.5, -5.1], "PBEsol": [25.0, 21.5, 37.0, -2.8, -3.2, -4.6]}, "relaxation_volume_Å3": {"r²SCAN": 23.2, "HSE06": 22.6, "PBEsol": 22.7}, "relaxation_volume_with_the_Fermi_level_at_the_conduction_band_Å3": {"r²SCAN": 36.7, "HSE06": 36.6, "PBEsol": 35.9}}, "hop": {"largest_moves_between_its_ends": "Al by (-1.4, -1.0, -2.3) Å and Hf by (-1.2, 0.6, 1.4) Å", "barrier_eV": {"r²SCAN": 2.57, "HSE06": 2.51, "PBEsol": 2.24}, "migration_dipole_eV": {"r²SCAN": [4.6, 0.9, -5.1, -2.8, -3.6, -5.4], "HSE06": [4.0, 0.6, -4.7, -2.9, -3.5, -5.1], "PBEsol": [3.8, 0.2, -3.9, -2.8, -3.2, -4.6]}, "migration_volume_Å3": {"r²SCAN": -0.2, "HSE06": -0.3, "PBEsol": -0.2}, "slopes_of_the_barrier": {"meV_per_%_of_biaxial_strain": {"(0 0 1)": {"r²SCAN": -83, "HSE06": -73, "PBEsol": -64}}, "meV_per_%_of_strain_under_uniaxial_stress": {"[1 0 0]": {"r²SCAN": -53, "HSE06": -48, "PBEsol": -45}, "[1 1 0]": {"r²SCAN": 42, "HSE06": 42, "PBEsol": 41}, "[0 1 0]": {"r²SCAN": -78, "HSE06": -71, "PBEsol": -63}}}, "classical_rates_with_an_assumed_prefactor_of_1e13_per_s": {"at_400_°C": {"log10_of_hops_per_s": {"r²SCAN": -6.3, "HSE06": -5.8, "PBEsol": -3.8}, "factor_at_1_GPa_of_pressure": {"r²SCAN": 1.0, "HSE06": 1.0, "PBEsol": 1.0}, "range_of_the_methods_in_decades": 2.5}, "at_1000_°C": {"log10_of_hops_per_s": {"r²SCAN": 2.8, "HSE06": 3.1, "PBEsol": 4.1}, "factor_at_1_GPa_of_pressure": {"r²SCAN": 1.0, "HSE06": 1.0, "PBEsol": 1.0}, "range_of_the_methods_in_decades": 1.3}}}, "agreement_of_the_methods": "Each of the defect's volumes and slopes has 3 methods. Of the 8 that aren't close to zero, they agree on every sign, and their range is a median 2% of the largest size.", "series_in_r²SCAN": {"hydrostatic_pressure": {"volume_change_%": [-1.5, 0.0, 1.5], "pressure_GPa": [3.24, 0.0, -3.05], "lowest_form": {"mean_distance_from_Hf_to_its_3_nearest_N_Å": [2.051, 2.057, 2.063]}, "saddle": {"mean_distance_from_Hf_to_its_3_nearest_N_Å": [2.072, 2.076, 2.079]}, "barrier_eV": [2.569, 2.574, 2.576]}, "biaxial_strain_on_(0 0 1)": {"strain_%": [-2.0, -1.0, 0.0, 1.0, 2.0], "stress_GPa": [-10.58, -5.08, 0.0, 4.68, 8.97], "volume_change_per_unit_strain": 1.45, "lowest_form": {"mean_distance_from_Hf_to_its_3_nearest_N_Å": [2.03, 2.043, 2.057, 2.071, 2.086]}, "saddle": {"mean_distance_from_Hf_to_its_3_nearest_N_Å": [2.079, 2.077, 2.076, 2.075, 2.075]}, "barrier_eV": [2.729, 2.654, 2.574, 2.489, 2.401]}, "uniaxial_stress_along_[1 0 0]_unless_another_is_named": {"strain_%": [-1.0, 0.0, 1.0], "stress_GPa": [-3.56, 0.0, 3.39], "volume_change_per_unit_strain": 0.52, "lowest_form": {"direction": ["[1 0 0]", null, "[1 1 0]"], "mean_distance_from_Hf_to_its_3_nearest_N_Å": [2.053, 2.057, 2.062]}, "saddle": {"direction": ["[1 1 0]", null, "[0 1 0]"], "mean_distance_from_Hf_to_its_3_nearest_N_Å": [2.068, 2.076, 2.072]}, "barrier_eV": [2.53, 2.574, 2.494]}}, "run_times": ["r²SCAN relaxation and search for lower states of the perfect supercell, in the DFT code (160 atoms): 79 s on 8 vCPUs (AMD EPYC).", "r²SCAN relaxation and search for lower states, in the DFT code (161 atoms): 231 s on 8 vCPUs (AMD EPYC).", "r²SCAN relaxations and searches for lower states under strain of the perfect supercell, in the DFT code, 5 runs (160 atoms): 119 to 241 s each on 8 vCPUs (AMD EPYC).", "r²SCAN relaxations and searches for lower states under strain, in the DFT code (161 atoms): 1,919 s on 8 vCPUs (AMD EPYC).", "r²SCAN saddle search and search for lower states, in the DFT code (161 atoms): 654 s on 8 vCPUs (AMD EPYC).", "r²SCAN saddle searches and searches for lower states under strain, in the DFT code (161 atoms): 2,768 s on 8 vCPUs (AMD EPYC).", "HSE06 relaxation and search for lower states of the perfect supercell, in the DFT code (160 atoms): 27 s on one H200.", "HSE06 relaxation and search for lower states, in the DFT code (161 atoms): 24 s on one H200.", "HSE06 saddle search and search for lower states, in the DFT code (161 atoms): 36 s on one H200.", "PBEsol relaxation and search for lower states of the perfect supercell, in the DFT code (160 atoms): 36 s on 8 vCPUs (AMD EPYC).", "PBEsol relaxation and search for lower states, in the DFT code (161 atoms): 89 s on 8 vCPUs (AMD EPYC).", "PBEsol saddle search and search for lower states, in the DFT code (161 atoms): 131 s on 8 vCPUs (AMD EPYC)."]}